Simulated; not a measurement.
{"fragment": "AlH(N(CH3)3)", "formula": "AlC3H10N", "face": "γ-TiAl(110)", "about": "Part of a network of reactions for the thermal atomic layer deposition of TiAl on itself. The slab was cut from the crystal at rev-vdW-DF2's lattice (a = 2.808, c = 4.064 Å), and is 8.4 Å thick, with its lowest 57% of atoms held and Al outermost. Its indices are those of the usual four-atom cell, whose a is √2 times that one. In rev-vdW-DF2 it had the lowest surface energy, by only 1 to 3%, of 8 endings of 5 low-index faces that aren't polar, each in its smallest cell, at chemical potentials midway between those of the film's equilibria with its two neighbouring solids. In rev-vdW-DF2's tests of this slab with Cl, CO and an adatom, a finer k-mesh than the energies' moved an energy of adsorption by up to 0.02 eV (1.3%), a wider cell (where the site was the same) by 0.02 eV (1.4%), and more held layers by 0.09 eV (6.0%), where the percentages are of those energies' mean size. The film is taken to be this form of the crystal, though it may grow in another, or be amorphous. The clean slab has no moment in rev-vdW-DF2, but r²SCAN+rVV10 has a magnetic state that is 5 meV an atom lower, which isn't used.", "method": "Plane-wave PAW DFT. rev-vdW-DF2 made the structures and vibrations, from starts that learned potentials proposed, and r²SCAN+rVV10, optB88-vdW and RPBE are single points on those structures. optB88-vdW is close kin to rev-vdW-DF2, so their agreement shows little, and RPBE has no dispersion, so it binds large fragments too weakly. A star marks what is adsorbed. Each fragment is alone in its cell on a clean face, where a film that grows is crowded and rough. Energies are electronic, with no zero-point energy unless they say so. The slab is Al48Ti36, with its lowest 48 atoms held, in a cell of 1.37 nm² by 27.5 Å, with a dipole correction. Its k-mesh is 2×2 shifted for structures and 3×3 for energies, which are extrapolated from a Gaussian smearing of 0.2 eV. Each energy had a search for lower electronic states. rev-vdW-DF2's also tested for a magnet, and the other methods have spin only where it found one. Free molecules and solids were relaxed in rev-vdW-DF2 too, in cells and meshes of their own, and each method has one cutoff for them and the slab. Atoms count as bonded within 1.22 times the sum of their covalent radii plus 0.1 Å, and hollows of different stacking aren't told apart. Wavenumbers are with the slab held still, so by the reduced mass the stretch of a bond to one of its atoms is too low, by up to about half where that atom is much the lighter.", "search": "The learned potential PET-MAD relaxed 112 starts, which were made by docking it at random sites. It then tried 96 changes to the lowest. Another learned potential relaxed 144 more starts. DFT relaxed 5 of the proposed structures.", "known_errors": ["Against 9 binding energies of H, O and small molecules on Ru, Rh and Ir, derived from measurements, the mean absolute error was 0.33 eV (29% of the mean size) in rev-vdW-DF2, 0.49 (43%) in r²SCAN+rVV10, 0.33 (29%) in optB88-vdW and 0.29 (25%) in RPBE. In rev-vdW-DF2, all of them were too strong. RPBE's error is mostly that of NH₃ and two alkanes, which it binds too weakly or not at all. In rev-vdW-DF2, 7 differences between them of over 0.2 eV (0.61 on average) were 25% off, and 100% had the right sign. So rev-vdW-DF2 missed our pass mark (0.2 eV and 25%, with differences under 50% off and 85% right in sign). Trends between faces are barely tested. No measured case had a halogen, a precursor or a large ligand, or was on Mo or a compound.", "In all 26 whole reactions that were checked against tabulated enthalpies (of metal halides, carbonyls and RuO₄), all four methods put the way from the gaseous precursor to the film too far uphill, by a mean 1.6 to 1.9 eV a molecule (47% to 57% of the mean size). Their spread doesn't show this error, and how it's shared among the steps is unknown.", "A random 75 early fragments were searched again, about three times as hard and from another seed. In rev-vdW-DF2 that found a state over 0.1 eV lower (3% of a mean formation energy) in 6 of them, by at most 0.8 eV. The larger ones among them had had about 50 to 65 starts on PET-MAD, where later ones have 112."], "first_starts_that_became_something_else_on_PET-MAD": {"Al(N(CH3)3)* + H*": 25}, "formation_energy_eV": {"reaction": "Al(solid) + 3 CH4(g) + NH3(g) → AlH(N(CH3)3)* + 2.5 H2(g)", "rev-vdW-DF2": 1.33, "r²SCAN+rVV10": 1.46, "optB88-vdW": 1.22, "RPBE": 2.69, "range": "1.47 eV, 88% of their mean size (0.24 eV without RPBE)", "signs": "agree"}, "in_rev-vdW-DF2": {"bonded": "Al to 4 Al and 1 Ti; H to 1 Al", "bonds_to_the_slab_Å": {"Al1–Ti(s)": [2.56], "Al1–Al(s)": [2.56, 2.73, 2.93, 3.12], "H15–Al(s)": [1.8]}, "own_bonds_Å": {"Al1–N6": 2.08, "C2–N6": 1.49, "N6–C7": 1.49, "N6–C11": 1.49, "Al1–H15": 1.79}, "bader_charge_e": -0.39, "bader_charges_e": {"Al1": 0.54, "C2": 0.27, "N6": -1.14, "C7": 0.27, "C11": 0.28}, "work_function_eV": {"clean": 4.29, "with_it": 2.99}, "d_band_centre_of_the_bonded_atoms_when_clean_eV": 1.13, "largest_move_of_a_slab_atom_Å": 0.23, "wavenumbers_cm-1": "43 57 68 108 136 183 227 248 282 295 304 357 413 415 496 548 794 975 976 1033 1065 1080 1094 1211 1223 1226 1237 1386 1388 1422 1426 1431 1434 1449 1450 1463 2919 2925 2929 2998 3004 3008 3024 3038 3040", "poses_and_their_eV_above_it_on_the_structures_mesh": [["Al to 4 Al and 1 Ti; H to 1 Al", 0.0], ["Al to 2 Al and 2 Ti; H to 1 Ti", 0.18]], "structure_Å": "Al1 0.00 0.00 1.16; C2 1.48 1.43 3.32; H3 1.31 2.36 2.76; H4 2.39 0.95 2.94; H5 1.61 1.67 4.39; N6 0.32 0.52 3.15; C7 -0.90 1.20 3.67; H8 -0.78 1.42 4.74; H9 -1.07 2.13 3.12; H10 -1.77 0.54 3.53; C11 0.56 -0.73 3.91; H12 1.46 -1.22 3.52; H13 -0.30 -1.40 3.79; H14 0.71 -0.50 4.98; H15 -1.41 -0.91 1.77; Ti(s) 0.09 0.44 -1.36; Al(s) -2.11 -1.02 0.11; Al(s) 2.28 -0.98 0.03; Al(s) -1.97 1.81 -0.03; Al(s) 2.22 1.81 -0.07"}, "run_times": ["a search for a fragment's poses with the learned potential PET-MAD (99 atoms): 731 s on 16 vCPUs (AMD EPYC).", "relaxations with a learned potential, and not DFT (99 atoms): 26 s on one shared H100.", "rev-vdW-DF2 relaxation of a slab, 6 runs (84 to 99 atoms): 24 to 795 s each on 16 vCPUs (AMD EPYC, Intel Xeon).", "rev-vdW-DF2 single point on a slab, with a search for lower electronic states, 3 runs (84 to 99 atoms): 22 to 460 s each on 16 vCPUs (AMD EPYC).", "r²SCAN+rVV10 single point on a slab, with a search for lower electronic states, 2 runs (84 to 99 atoms): 122 to 302 s each on 16 vCPUs (AMD EPYC).", "optB88-vdW single point on a slab, with a search for lower electronic states, 2 runs (84 to 99 atoms): 37 to 80 s each on 16 vCPUs (AMD EPYC).", "RPBE single point on a slab, with a search for lower electronic states, 2 runs (84 to 99 atoms): 27 to 49 s each on 16 vCPUs (AMD EPYC).", "rev-vdW-DF2 force constants of an adsorbate by finite differences in the DFT code, 3 runs (99 atoms): 653 to 1,242 s each on 16 vCPUs (Intel Xeon)."]}